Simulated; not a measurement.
{"film": "amorphous In–Zn oxide (In:Zn = 5:1)", "defect": "an oxygen vacancy", "method": "Plane-wave PAW DFT in VASP 6.6.1, with the potentials In_d, Ga_d_GW, Zn, O and H, at 450 eV, in a periodic amorphous cell of about 72 metal atoms, made self-consistent at the one k-point (¼, ¼, ¼). Each run begins with a rough one in PBEsol, which in a charged cell gives a BRMIX warning, as it starts from neutral atoms. Every run is a single point at a structure that r²SCAN relaxed in our DFT code, in a cell that a learned potential had quenched. A defect's structure is a minimum from a search about one site. It needn't be the lowest there, nor its charge the stable one. The cell has one defect for about 100 O, and a uniform background cancels any charge. Its O are matched to the perfect film's by the least movement, which also names any vacant site, and a distance from the defect is from the nearest of that site and its H. The O K edge is the absorption of X-rays by one O's 1s electron, in the dipole approximation, as the mean of three polarisations. The cell is made self-consistent, without spin, with a whole 1s electron or half of one taken from that O and from the cell, in the meta-GGA r²SCAN or LAK. With that density held, the empty levels are found at four special k-points. A line's energy is its level, plus the cost in total energy of the whole hole in the same functional, plus one constant for each method, which puts crystalline ZnO's highest peak at 537.6 eV, the median of seven published spectra, which span 1.1 eV. Lines are Gaussians, 1 eV wide at half height, and there are no vibrations or excitations of a second electron. Everything is for 528 to 548 eV. The edge is where the cross-section first reaches 0.25 Mb, the mean energy is weighted by it, and a peak is a maximum that stands out by 3% of the highest. An initial-state shift is the depth of r²SCAN's 1s level with no hole, less the mean in the perfect cell. For that, the levels of the half of the atoms that lie furthest from the defect are aligned with the perfect cell's. The O is the hydroxyl's, or at a vacancy the one within 4 Å whose level the vacancy changes most, up or down. It's compared with the O at the same site of the perfect film. A film's spectrum would be the mean over all its O. The initial-state shifts aren't corrected for the charged defect's periodic images or background. In, Ga and Zn count as bonded to O within 2.65, 2.35 and 2.5 Å, and to H within 2.45, 2.2 and 2.25, and H to O within 1.3.", "film's_making": "The film is modelled by 7 cubic, periodic and stoichiometric cells of 174 atoms, with no surface and no hydrogen of their own. A learned potential cooled each from a melt, at 30 K/ps from 1,900 to 700 K, at no pressure. Most compositions were cooled more slowly, but those like this one then tend to crystallise. 1 more of this film's cells was dropped for beginning to crystallise. r²SCAN relaxed the cells to zero pressure, though a cube keeps a shear stress of about 1 GPa, and aged them: it put a vacancy (neutral, and +2) or a proton at each O, or a hydride beside each metal atom, relaxed, undid that and relaxed again, and kept any form that was over 0.04 eV lower with no O–O or metal–metal bond. A wider search can still find lower ones. A sputtered or ALD film isn't made so, and its structure may differ.", "known_errors": "At three sites in r²SCAN with a whole hole, a 3×3×3 mesh in place of the four k-points changed the cross-section by 1% on average, and moved the edge and peaks by at most 0.1 eV, though a faint peak can come or go. No larger cell was tried, and no second code has repeated a spectrum.", "lab_check": "Six measured peaks of crystalline β-Ga₂O₃, In₂O₃ and Mg(OH)₂ were compared with our nearest ones. On the scale that we had fixed beforehand, from the highest peaks of ZnO and MgO, r²SCAN's with a whole hole were 1.0 eV off on average, or 30% of the peaks' spacing, which misses our bar of 15%. That matched different peaks of MgO, so after seeing the spectra we set the scale here on ZnO alone. On it the miss is 0.5 eV (15%) with a whole hole in either functional, which is no fresh test. Half a hole does as well on the oxides, but gives no separate first peak in the hydroxide. The heights weren't checked, and we found no measured spectrum of a film like these or of a defect.", "series": "O K edges: oxygen vacancies in amorphous In–Zn oxide (In:Zn = 5:1)", "cell": {"name": "cell 5, site 156, from a later search", "atoms_with_no_defect": "In60 Zn12 O102", "side_Å": 13.24, "film's_density_g/cm³": 6.63}, "charge": "+2", "metals_about_the_vacant_site_in_the_perfect_film": "In3Zn", "atoms_within_4_Å_of_the_defect_or_described_below,_by_their_numbers_in_this_cell,_xyz_in_Å": "the vacant site: 0.00 0.00 0.00; O 83: -1.32 0.99 -0.33; In 17: 0.17 1.27 -1.79; In 12: -1.07 1.00 1.79; O 144: 0.39 -0.75 -2.30; O 112: -0.65 -2.37 0.94; O 154: 2.15 1.27 -0.89; Zn 60: 2.63 -0.46 -0.16; In 28: -0.86 -2.17 -1.43; O 153: 0.90 1.82 1.87; O 134: -2.78 -1.59 -0.67; O 95: -0.50 -0.42 3.22; In 10: -3.34 0.44 -0.55; In 52: 1.67 3.07 0.28; O 147: -3.14 0.17 1.64; In 56: -2.62 -1.81 1.56; O 75: 2.67 -2.22 -0.90; O 166: 0.31 3.33 -1.42; O 127: 3.43 -0.14 1.47; In 5: 0.28 -2.34 3.00", "O": "atom 83", "is": "the most changed O within 4 Å", "neighbours_(and_how_many_O_each_metal_has)": "In at 2.10 Å (5 O), In at 2.11 Å (5 O), In at 2.14 Å (5 O)", "from_the_defect_Å": 1.68, "in_the_perfect_film": "In at 2.05 Å (5 O), In at 2.14 Å (6 O), In at 2.20 Å (6 O)", "moved_from_there_Å": 1.64, "initial-state_shift_in_r²SCAN_eV": 0.2, "of_which_the_change_from_the_perfect_film_eV": 0.54, "absorption_in_the_perfect_film": {"cross-section_in_Mb_at_every_0.5_eV_from_528_eV": {"r²SCAN, whole hole": "0.00 0.00 0.00 0.01 0.04 0.10 0.20 0.38 0.59 0.79 0.87 0.86 0.77 0.74 0.67 0.61 0.70 0.77 0.62 0.51 0.50 0.51 0.51 0.55 0.59 0.57 0.52 0.45 0.40 0.38 0.37 0.37 0.35 0.35 0.35 0.33 0.33 0.34 0.36 0.38 0.39", "r²SCAN, half a hole": "0.00 0.00 0.01 0.04 0.09 0.15 0.26 0.40 0.57 0.73 0.86 0.92 0.96 0.90 0.72 0.73 0.91 0.90 0.75 0.67 0.64 0.60 0.62 0.69 0.72 0.70 0.64 0.54 0.50 0.47 0.46 0.44 0.43 0.42 0.39 0.38 0.37 0.38 0.41 0.42 0.42", "LAK, whole hole": "0.00 0.00 0.00 0.01 0.04 0.11 0.21 0.39 0.60 0.79 0.86 0.84 0.75 0.72 0.68 0.61 0.67 0.73 0.60 0.49 0.48 0.49 0.49 0.53 0.57 0.56 0.51 0.45 0.40 0.38 0.37 0.36 0.35 0.35 0.35 0.33 0.33 0.33 0.35 0.37 0.37"}, "peaks_in_eV_(and_Mb)": {"r²SCAN, whole hole": "533.2 (0.88), 536.4 (0.77), 540.0 (0.59)", "r²SCAN, half a hole": "534.1 (0.96), 536.2 (0.94), 540.0 (0.72)", "LAK, whole hole": "533.1 (0.86), 536.4 (0.73), 540.1 (0.57)"}, "edge_eV": {"r²SCAN, whole hole": 531.16, "r²SCAN, half a hole": 530.95, "LAK, whole hole": 531.14}, "mean_energy_eV": {"r²SCAN, whole hole": 538.25, "r²SCAN, half a hole": 538.34, "LAK, whole hole": 538.22}}, "absorption_with_the_defect": {"cross-section_in_Mb_at_every_0.5_eV_from_528_eV": {"r²SCAN, whole hole": "0.00 0.00 0.00 0.00 0.01 0.03 0.12 0.34 0.67 0.90 0.94 0.88 0.82 0.73 0.69 0.75 0.76 0.68 0.60 0.52 0.50 0.52 0.49 0.44 0.44 0.44 0.44 0.45 0.42 0.37 0.36 0.37 0.37 0.36 0.36 0.38 0.40 0.41 0.41 0.38 0.37", "r²SCAN, half a hole": "0.00 0.00 0.00 0.01 0.03 0.09 0.20 0.38 0.59 0.80 0.96 1.02 0.96 0.86 0.85 0.92 0.91 0.87 0.75 0.67 0.69 0.65 0.57 0.54 0.55 0.56 0.57 0.55 0.50 0.46 0.45 0.44 0.42 0.40 0.42 0.44 0.45 0.45 0.42 0.41 0.44", "LAK, whole hole": "0.00 0.00 0.00 0.00 0.01 0.04 0.15 0.41 0.73 0.90 0.90 0.82 0.79 0.72 0.69 0.75 0.74 0.66 0.57 0.49 0.47 0.49 0.48 0.44 0.42 0.44 0.44 0.45 0.42 0.37 0.36 0.37 0.37 0.36 0.35 0.37 0.39 0.40 0.40 0.38 0.37"}, "peaks_in_eV_(and_Mb)": {"r²SCAN, whole hole": "532.8 (0.95), 535.8 (0.77), 546.7 (0.41)", "r²SCAN, half a hole": "533.5 (1.02), 535.6 (0.92), 546.2 (0.46)", "LAK, whole hole": "532.7 (0.92), 535.7 (0.76), 546.8 (0.41)"}, "edge_eV": {"r²SCAN, whole hole": 531.33, "r²SCAN, half a hole": 531.17, "LAK, whole hole": 531.24}, "mean_energy_eV": {"r²SCAN, whole hole": 538.28, "r²SCAN, half a hole": 538.35, "LAK, whole hole": 538.25}}, "change_from_the_perfect_film_eV": {"edge": {"r²SCAN, whole hole": 0.17, "r²SCAN, half a hole": 0.22, "LAK, whole hole": 0.09}, "mean energy": {"r²SCAN, whole hole": 0.04, "r²SCAN, half a hole": 0.02, "LAK, whole hole": 0.02}}, "run_times": ["r²SCAN ground state, with core levels and field gradients, in VASP, 2 runs (173 to 174 atoms): 475 to 573 s each on 16 vCPUs (AMD EPYC, Intel Xeon).", "r²SCAN single point with a core hole, and its absorption at that density, in VASP, 2 runs (173 to 174 atoms): 1,773 to 2,235 s each on 16 vCPUs (AMD EPYC, Intel Xeon).", "r²SCAN single point with half a core hole, and its absorption at that density, in VASP, 2 runs (173 to 174 atoms): 1,268 to 2,475 s each on 16 vCPUs (AMD EPYC, Intel Xeon).", "LAK single point with a core hole, and its absorption at that density, in VASP, 2 runs (173 to 174 atoms): 1,457 to 2,015 s each on 16 vCPUs (AMD EPYC).", "LAK ground state, with core levels and field gradients, in VASP, 2 runs (173 to 174 atoms): 847 to 942 s each on 16 vCPUs (AMD EPYC, Intel Xeon)."]}